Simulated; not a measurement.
{"property": "core-level binding energies and their shifts (XPS)", "surface": "amorphous SiO₂ with 4.1 OH per nm²", "species": "Al(NMe2)3 (tris(dimethylamido)aluminium), after a reaction on the surface. It has become C6H20AlN3 (with H2 from the slab, bonded to the surface's O). Within the slab 2 O–H bonds opened.", "structure_from": "r²SCAN+rVV10 in our DFT code relaxed it, after a search with a learned potential. That search was for the whole adsorbate and met this product on the way, so other products may lie lower, and the barrier to it wasn't calculated. In that functional it lies at -3.67 eV from the clean slab and the free adsorbate.", "series": ["Core levels of the products of the adsorption of compounds of Al on amorphous SiO₂ with 4.1 OH per nm², changing the ligands", "Core levels of the products of the adsorption of Al(NMe2)3 on hydroxylated amorphous oxides, changing the oxide", "Core levels of the products of the adsorption of Al(NMe2)3 on hydroxylated SiO₂, changing its form and face", "Core levels of the products of the adsorption of Al(NMe2)3 on the metals, nitrides and oxides that meet in selective deposition, changing the surface"], "slab": "The slab was cut from a glass that the learned potential PET-MAD-S 1.6 quenched from the melt, and that r²SCAN+rVV10 relaxed to zero stress. Its lower part is held, and the cut bonds there are capped with H or OH. That potential chose which silanols to condense, and annealed the top, and r²SCAN+rVV10 then chose among several forms. Here its cell has 60 O, 29 Si, 30 H, Al, 6 C and 3 N in all, on 1.45 nm², which makes 0.69 of the added species per nm². This is one patch of 1.5 nm² of one glass, whose sites differ from each other and from other patches'. It has strained small rings, and hollows about 5 Å deep. The clean face is metastable, as a rearranged form of a slab of 101 atoms lies about 1.6 eV lower in r²SCAN+rVV10.", "definition": "A binding energy is the energy that takes one electron out of that atom's core shell, with the other electrons relaxed and the nuclei held, as in the main line of an X-ray photoelectron spectrum (XPS). It counts from the clean face's vacuum level, with the substrate's own lines held where they are on the clean face, as spectra are aligned in practice. A measured spectrum counts from the sample's Fermi level, and so lies several eV lower, so it's the distances between the lines here, the substrate's included, that compare with one. A shift is this line less the other, so that a positive one is a higher binding energy. Its initial-state part is the change in the depth of the shell's Kohn–Sham level without a hole, and its final-state part is the rest, which is negative where the hole is better screened. Satellites, multiplets and vibrations are left out.", "method": "Plane-wave PAW DFT in VASP 6.6.1, in r²SCAN, HSE06 and PBEsol, all on that one structure, with a cutoff of 450 eV, real-space projectors, Gaussian smearing of 0.05 eV, the Γ point, and the Coulomb kernel cut off across the vacuum. The PAW files are O, Si_GW, H, Al_GW, C and N_GW. Each energy is the difference of two self-consistent total energies, with and without the hole (ΔSCF). The hole is spherical and has no spin, and the rest of the core is frozen. The runs have no spin. The electron leaves the slab. Our own classical correction turns the thin slab, with a hole in every cell, into a thick solid with one hole. It treats the hole as a charge in a layered dielectric (after Komsa and Pasquarello, Phys. Rev. Lett. 110, 095505, 2013), whose permittivity is the slab's own answer to a field in r²SCAN. With a hole the bands' fillings are held, with few or no empty bands, so VASP's warnings of too few bands and of their order are expected. The energy is minimised until a step gains under 3 meV, or for at most 16 steps (twice, if those still gain over 30), in PBEsol from the ground state's orbitals, and then in each other functional from the last one's. That aims at the state which grows out of the ground state, though where the hole pulls an empty level down, electrons can drift into it. Charges are Bader's, from critic2, and count the hole's own. They're only a rough guide to a shift, since a hole makes its atom's basin swell, and the border between two atoms of one element moves easily. So a species' gain of Bader electrons overstates what the hole draws from the slab, most of all where its atom is bonded to the surface. A bond here is a distance within about 0.4 Å of the sum of two covalent radii. For H that is 0.3 Å, so a line's fragment may be named without an H that bridges to the surface.", "scale": "The calculation gives only differences, so each functional is made to match one measured line of each element, which no shift depends on: Al 2p3/2 at 72.7 eV from the Fermi level in aluminium (as given by Preobrajenski et al., 2021), with HSE06 made to match r²SCAN on AlCl3 gas instead; N 1s at 405.52 eV in NH3 gas (as given by Jana and Herbert, 2023); C 1s at 290.84 eV in CH4 gas (as given by Wang and Chong, 2025); O 1s at 539.9 eV in H2O gas (as given by Ozaki et al., 2016); Si 2p3/2 at 107.1 eV in SiH4 gas (our estimate from the 107.3 eV that Ozaki et al., 2016 give for Si 2p, which we take for the doublet's centre). ", "known_errors": "Our lab check was on OH, water and small molecules on oxides, half of them on TiO₂. r²SCAN missed 14 measured shifts between two lines of one element in one sample by 0.30 eV on average, or 11% of their mean size (HSE06 by 0.31 eV and PBEsol by 0.29 eV), and by 1.1 at most, and had the right sign in 14 of the 14 of 0.2 eV or more. It missed 4 distances between lines of unlike elements by 0.34 eV on average, or 0.16% (HSE06 by 0.26 eV and PBEsol by 0.53 eV), and by 0.5 at most. That met our own marks. It had no case like this one, with such a species on this sort of substrate, so these values' errors may be larger. The scale of Al is set in a metallic crystal, and carries over to other materials less well. On such scales r²SCAN's binding energies of gases were off from measurements by -0.1 to +0.1 eV for Sn, -1.2 to -0.3 eV for Ti, -1.1 to -0.3 eV for Cr, +0.3 to +0.4 eV for Fe and +0.2 to +0.9 eV for Co (at most 0.3%), and no other element was tested. A distance between such a line and another element's has that error too, and shifts between like compounds should be surer. On the molecules by which we chose the PAW files, r²SCAN's shifts differed on average from those of all-electron PySCF, whose whole core relaxes, by 0.15 eV for Al (6%; 6 molecules; 0.09 eV in the final-state part alone), 0.04 eV for N (1%; 8 molecules; 0.02 eV in the final-state part alone), 0.05 eV for C (1%; 10 molecules; 0.03 eV in the final-state part alone), 0.03 eV for O (2%; 8 molecules; 0.05 eV in the final-state part alone) and 0.18 eV for Si (7%; 6 molecules; 0.11 eV in the final-state part alone). In tests on a few insulators and semiconductors, a line moved by 0.03 eV on average and 0.16 at most with the holes twice as far apart, at the same coverage (21 holes, in PBEsol); by 0.03 eV on average and 0.10 at most with a thicker slab (9 holes, in PBEsol); by 0.01 eV on average and 0.08 at most with a finer k-mesh (15 holes, in PBEsol); by 0.03 eV on average and 0.13 at most with a cutoff of 600 eV and exact projectors (9 holes, in r²SCAN). Between our thin slabs of one compound, the distance of the substrate's own lines from each other varies by up to about 0.4 eV (0.7 in SrTiO₃). No shift of a surface species from a free molecule was checked against measurements, and such a one also has the error of the face's vacuum level. The lines are for this coverage, and include the field of the species in the other cells. In three PBEsol tests outside metals, a quarter of the coverage moved a line by 0.14 to 0.37 eV, or 14 to 27% of the species' change to the vacuum level. A line also depends on its structure: bonds 0.02 Å shorter moved one molecule's Hf 4f by 0.22 eV.", "substrate": {"about": "Its own lines are of a hole on one atom near the clean slab's middle, which is only 5 Å under its outermost atoms, moved by their initial-state shifts to the mean of that element's atoms there.", "binding_energy_eV": {"Si 2p3/2": {"r²SCAN": 108.86, "HSE06": 108.91, "PBEsol": 108.59}, "O 1s": {"r²SCAN": 538.2, "HSE06": 538.17, "PBEsol": 538.16}}, "standard_deviation_of_those_atoms'_levels_in_r²SCAN_eV": {"Si": 0.18, "O": 0.16}, "electronic_permittivity_in_the_slab's_middle_in_r²SCAN": 2.3, "change_of_the_vacuum_level_from_the_clean_face's_in_r²SCAN_eV": -0.78}, "lines": [{"line": "Al 2p3/2", "atom": "Al1", "which_is": "Al in C6H20AlN3, bonded to 3 N, and to O of the surface", "atoms_like_it_with_itself": 1, "bond_lengths_ang": {"N": [1.78, 1.94, 1.99], "surface O": [1.71]}, "height_over_the_clean_face's_outermost_heavy_atom_ang": 0.6, "binding_energy_eV": {"r²SCAN": 79.9, "HSE06": 79.89, "PBEsol": 79.7}, "shifts": [{"from": "free Al(NMe2)3's Al bonded to 3 N", "eV": {"r²SCAN": 1.23, "HSE06": 1.21, "PBEsol": 1.14}, "initial-state_part_in_r²SCAN_eV": 1.69, "final-state_part_in_r²SCAN_eV": -0.46}], "in_r²SCAN": {"bader_charge_without_and_with_the_hole_e": [2.43, 2.8], "species'_gain_of_bader_electrons_with_the_hole": 0.16, "correction_for_the_hole's_images_already_included_eV": 2.45}}, {"line": "N 1s", "atom": "N2", "which_is": "N in C6H20AlN3, bonded to H, 2 C and Al", "atoms_like_it_with_itself": 1, "bond_lengths_ang": {"H": [1.06], "C": [1.48, 1.48], "Al": [1.94]}, "hydrogen_bonds": ["donated to O, 1.60 Å from the H"], "height_over_the_clean_face's_outermost_heavy_atom_ang": 1.5, "binding_energy_eV": {"r²SCAN": 406.05, "HSE06": 406.16, "PBEsol": 406.1}, "shifts": [{"from": "free Al(NMe2)3's N bonded to 2 C and Al", "eV": {"r²SCAN": 2.62, "HSE06": 2.71, "PBEsol": 2.5}, "initial-state_part_in_r²SCAN_eV": 2.92, "final-state_part_in_r²SCAN_eV": -0.3}], "in_r²SCAN": {"bader_charge_without_and_with_the_hole_e": [-1.4, -1.29], "species'_gain_of_bader_electrons_with_the_hole": 0.11, "correction_for_the_hole's_images_already_included_eV": 2.51}}, {"line": "N 1s", "atom": "N3", "which_is": "N in C6H20AlN3, bonded to H, 2 C and Al", "atoms_like_it_with_itself": 1, "bond_lengths_ang": {"H": [1.02], "C": [1.49, 1.49], "Al": [1.99]}, "height_over_the_clean_face's_outermost_heavy_atom_ang": -0.5, "binding_energy_eV": {"r²SCAN": 406.71, "HSE06": 406.81, "PBEsol": 406.7}, "shifts": [{"from": "free Al(NMe2)3's N bonded to 2 C and Al", "eV": {"r²SCAN": 3.28, "HSE06": 3.36, "PBEsol": 3.11}, "initial-state_part_in_r²SCAN_eV": 3.6, "final-state_part_in_r²SCAN_eV": -0.32}], "in_r²SCAN": {"bader_charge_without_and_with_the_hole_e": [-1.29, -1.3], "species'_gain_of_bader_electrons_with_the_hole": 0.07, "correction_for_the_hole's_images_already_included_eV": 2.35}}, {"line": "C 1s", "atom": "C4", "which_is": "C in C6H20AlN3, bonded to 3 H and N", "atoms_like_it_with_itself": 2, "bond_lengths_ang": {"H": [1.09, 1.1, 1.1], "N": [1.45]}, "height_over_the_clean_face's_outermost_heavy_atom_ang": 1.8, "binding_energy_eV": {"r²SCAN": 291.08, "HSE06": 291.11, "PBEsol": 291.04}, "shifts": [{"from": "free Al(NMe2)3's C bonded to 3 H and N", "eV": {"r²SCAN": 0.04, "HSE06": 0.05, "PBEsol": 0.0}, "initial-state_part_in_r²SCAN_eV": 0.54, "final-state_part_in_r²SCAN_eV": -0.5}], "in_r²SCAN": {"bader_charge_without_and_with_the_hole_e": [0.34, -0.74], "species'_gain_of_bader_electrons_with_the_hole": 0.05, "range_of_the_like_atoms'_initial-state_shifts_from_this_one_eV": [0.0, 0.37], "correction_for_the_hole's_images_already_included_eV": 2.54}}, {"line": "C 1s", "atom": "C5", "which_is": "C in C6H20AlN3, bonded to 3 H and N", "atoms_like_it_with_itself": 4, "bond_lengths_ang": {"H": [1.09, 1.09, 1.09], "N": [1.49]}, "height_over_the_clean_face's_outermost_heavy_atom_ang": -0.9, "binding_energy_eV": {"r²SCAN": 291.87, "HSE06": 291.91, "PBEsol": 291.75}, "shifts": [{"from": "free Al(NMe2)3's C bonded to 3 H and N", "eV": {"r²SCAN": 0.82, "HSE06": 0.85, "PBEsol": 0.72}, "initial-state_part_in_r²SCAN_eV": 1.56, "final-state_part_in_r²SCAN_eV": -0.74}], "in_r²SCAN": {"bader_charge_without_and_with_the_hole_e": [0.33, -0.8], "species'_gain_of_bader_electrons_with_the_hole": 0.06, "range_of_the_like_atoms'_initial-state_shifts_from_this_one_eV": [-0.16, 0.15], "correction_for_the_hole's_images_already_included_eV": 2.33}}, {"line": "N 1s", "atom": "N6", "which_is": "N in C6H20AlN3, bonded to 2 C and Al", "atoms_like_it_with_itself": 1, "bond_lengths_ang": {"C": [1.44, 1.45], "Al": [1.78]}, "height_over_the_clean_face's_outermost_heavy_atom_ang": 1.8, "binding_energy_eV": {"r²SCAN": 403.63, "HSE06": 403.68, "PBEsol": 403.76}, "shifts": [{"from": "free Al(NMe2)3's N bonded to 2 C and Al", "eV": {"r²SCAN": 0.2, "HSE06": 0.23, "PBEsol": 0.17}, "initial-state_part_in_r²SCAN_eV": 0.61, "final-state_part_in_r²SCAN_eV": -0.41}], "in_r²SCAN": {"bader_charge_without_and_with_the_hole_e": [-1.52, -1.3], "species'_gain_of_bader_electrons_with_the_hole": 0.07, "correction_for_the_hole's_images_already_included_eV": 2.54}}, {"line": "O 1s", "atom": "O7", "which_is": "surface O bonded to Si, and to Al of the species", "atoms_like_it_with_itself": 1, "bond_lengths_ang": {"Si": [1.59], "species Al": [1.71]}, "height_over_the_clean_face's_outermost_heavy_atom_ang": -0.4, "binding_energy_eV": {"r²SCAN": 537.3, "HSE06": 537.25, "PBEsol": 537.3}, "shifts": [{"from": "the substrate's own line", "eV": {"r²SCAN": -0.91, "HSE06": -0.92, "PBEsol": -0.86}, "initial-state_part_in_r²SCAN_eV": -0.8, "final-state_part_in_r²SCAN_eV": -0.11}], "in_r²SCAN": {"bader_charge_without_and_with_the_hole_e": [-1.62, -0.88], "correction_for_the_hole's_images_already_included_eV": 2.33}}, {"line": "O 1s", "atom": "O8", "which_is": "surface O bonded to Si", "atoms_like_it_with_itself": 1, "bond_lengths_ang": {"Si": [1.58]}, "hydrogen_bonds": ["accepted from O, 1.62 Å from the H", "accepted from N, 1.60 Å from the H"], "height_over_the_clean_face's_outermost_heavy_atom_ang": -0.4, "binding_energy_eV": {"r²SCAN": 535.66, "HSE06": 535.6, "PBEsol": 535.78}, "shifts": [{"from": "the substrate's own line", "eV": {"r²SCAN": -2.55, "HSE06": -2.57, "PBEsol": -2.38}, "initial-state_part_in_r²SCAN_eV": -2.05, "final-state_part_in_r²SCAN_eV": -0.5}], "in_r²SCAN": {"bader_charge_without_and_with_the_hole_e": [-1.54, -0.86], "correction_for_the_hole's_images_already_included_eV": 2.33}}], "agreement_of_the_functionals": {"shifts_whose_sign_they_agree_on": 7, "shifts_whose_sign_they_disagree_on": 0, "other_shifts_within_0.1_eV_of_zero_in_one_or_more": 1, "their_mean_span": "0.13 eV, or 9% of the shifts' mean size"}, "clean_face's_top_atoms'_binding_energies_in_r²SCAN_eV": ["O bonded to H and Si, 0.0 Å deep: 537.80", "O bonded to H and Si, 0.4 Å deep: 538.92", "O bonded to 2 Si, 2.8 Å deep: 538.15"], "structure": {"about": "In Å, with z along the outward normal. The atoms with lines are numbered, and the rest of the species and the slab's nearest atoms follow.", "cell_ang": [[12.048, 0.0, 0.0], [-0.184, 12.041, 0.0], [0.0, 0.0, 24.0]], "atoms": ["Al1 0.00 0.00 0.00", "N2 -1.00 1.43 0.84", "N3 1.27 1.02 -1.14", "C4 0.77 -2.47 1.15", "C5 2.40 0.13 -1.49", "N6 0.90 -1.02 1.14", "O7 -1.05 -0.87 -1.04", "O8 -1.27 3.29 -1.04", "H 0.75 1.22 -2.01", "H -1.09 2.21 0.13", "C 2.00 -0.59 1.97", "H 0.56 -2.84 2.17", "H -0.05 -2.79 0.51", "H 1.69 -2.97 0.80", "H 2.13 0.49 1.93", "H 2.96 -1.05 1.67", "H 1.85 -0.86 3.03", "C 1.79 2.34 -0.68", "H 3.03 0.00 -0.61", "H 2.99 0.56 -2.30", "H 2.03 -0.85 -1.79", "H 2.45 2.76 -1.44", "H 0.96 3.02 -0.51", "H 2.37 2.18 0.23", "C -0.39 2.01 2.05", "C -2.38 0.98 1.15", "H 0.59 2.43 1.82", "H -0.27 1.24 2.81", "H -1.02 2.81 2.44", "H -2.87 0.60 0.26", "H -2.97 1.82 1.54", "H -2.35 0.19 1.90", "Si -1.19 4.59 -1.93", "Si -2.01 -1.12 -2.28", "H -2.88 3.03 -1.05", "O -9.45 -2.37 -3.54", "O -5.15 0.93 -0.65", "H -4.76 1.84 -0.78", "O -1.62 -0.04 -3.42", "O -10.70 2.63 -4.12", "O -3.87 3.14 -1.21", "O -1.81 -2.66 -2.86", "O -2.66 5.29 -2.10", "O -3.56 -0.85 -1.92", "O -0.68 4.24 -3.48", "O -0.16 5.76 -1.36", "O -10.45 -0.01 -4.58", "Si -10.38 -1.65 -4.67", "Si -4.98 -0.02 -1.93", "O 1.63 5.26 -3.12", "O -9.90 -4.50 -1.91", "Si -11.08 1.39 -5.15", "Si -4.08 4.50 -2.08", "Si -8.83 -3.71 -2.84", "O -7.64 -3.23 -1.86", "O -6.11 -1.17 -1.84"]}, "run_times": ["the ground state of a slab in VASP, in PBEsol and then r²SCAN and then HSE06, with its answer to a field (129 atoms): 724 s on 16 vCPUs (AMD EPYC).", "a core hole of a slab in VASP, in PBEsol and then r²SCAN and then HSE06, 8 runs (129 atoms): 566 to 845 s each on 16 vCPUs (AMD EPYC, Intel Xeon)."]}